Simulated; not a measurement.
{"formula": "Na5CoH8", "space_group": "Cmmm", "property": "elastic stiffness", "method": {"name": "r²SCAN, from the stresses under strains of about 1% with the atoms relaxed, at 0 K", "program": "dft", "known_error": "In our tests of r²SCAN on semiconductors and insulators without moments, the bulk modulus was typically 6% from the measured one (167 crystals), and the shear modulus 4%, mostly too high (57)."}, "notes": ["The constants are the independent ones, in Voigt's notation, with x along a and y in the plane of a and b.", "The first three moduli are a polycrystal's, as Hill's means of Reuss's and Voigt's bounds, and they give the sound speeds and the Debye temperature. The hydrostatic bulk modulus is a single crystal's, in the limit of zero pressure. The minimum conductivity is Cahill's estimate of what vibrations alone would carry in the same solid fully disordered, at high temperature, and isn't the crystal's.", "An elastically stable crystal can still have unstable vibrations.", "The remaining notes are on the crystal's structure and ground state.", "The gap in r²SCAN is typically 20 to 30% too narrow, by our tests."], "values": {"bulk_modulus_GPa": 24.4, "shear_modulus_GPa": 17.8, "young_modulus_GPa": 42.8, "poisson_ratio": 0.21, "elastically_stable": true, "elastic_constants_GPa": {"C11": 41.4, "C12": 13.7, "C13": 8.7, "C22": 50.8, "C23": 13.5, "C33": 57.4, "C44": 19.1, "C55": 15.8, "C66": 16.8}, "density_g_per_cm3": 1.67, "hydrostatic_bulk_modulus_GPa": 24.1, "bulk_modulus_bounds_GPa": [24.1, 24.6], "shear_modulus_bounds_GPa": [17.6, 17.9], "universal_anisotropy_index": 0.12, "bulk_over_shear_modulus": 1.37, "young_moduli_along_x_y_z_GPa": [37.2, 44.2, 53.1], "linear_compressibilities_along_x_y_z_per_TPa": [17.8, 11.7, 12.0], "longitudinal_sound_speed_km_per_s": 5.37, "transverse_sound_speed_km_per_s": 3.26, "mean_sound_speed_km_per_s": 3.6, "debye_temperature_K": 457, "minimum_lattice_thermal_conductivity_W_per_m_K": 1.2}, "structure": {"cell": {"a": 6.552, "b": 8.619, "c": 6.416}, "sites": [["Na", "2a", 0, 0, 0], ["Na", "8m", 0.25, 0.25, 0.2604], ["Co", "2d", 0, 0, 0.5], ["H", "4i", 0, 0.2616, 0], ["H", "4j", 0, 0.1801, 0.5], ["H", "8o", 0.1683, 0, 0.3306]], "relaxed_in": "r²SCAN", "starting_structure": "a calculated one, made by putting other elements into a structure from the Materials Project or the Crystallography Open Database and relaxing it with the learned potential PET-OMat"}, "ground_state": {"method": "r²SCAN", "program": "dft", "energy_above_hull_meV_per_atom": 49, "magnetic_order": "none"}, "run_times": {"this_property": ["r²SCAN relaxation in a fixed cell for the elastic constants, 7 runs (14 atoms, 128 k-points): from 8 s to 21 s (both of those: 3 steps) on 16 vCPUs (Intel Xeon), summing to 89 s."]}}